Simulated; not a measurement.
{"step": "Ti(N(CH3)2)4* → Ti(N(CH3)2)3* + N(CH3)2*", "face": "Ti₅Si₃(0001)", "about": "Part of a network of reactions for the thermal atomic layer deposition of Ti5Si3 on itself. The slab was cut from the crystal at rev-vdW-DF2's lattice (a = 7.444, c = 5.105 Å), and is 7.7 Å thick, with its lowest 53% of atoms held and Si and Ti outermost. In rev-vdW-DF2 it had the lowest surface energy of 13 endings of 3 low-index faces that aren't polar, each in its smallest cell, at chemical potentials midway between those of the film's equilibria with its two neighbouring solids. It's a magnet in rev-vdW-DF2, with up to 0.3 μB on an atom, and the learned potentials that proposed its structures take no spin. In rev-vdW-DF2's tests of this slab with Cl, CO and an adatom, a finer k-mesh than the energies' moved an energy of adsorption by up to 0.005 eV (0.2%), and more held layers by 0.08 eV (3.8%), where the percentages are of those energies' mean size. The moments lie in the slab's held underside, and the calculated crystal has none. They vary by a few μB a cell with the method and the k-mesh, at little cost in energy. r²SCAN+rVV10 would make the clean slab a stronger magnet, and 10 meV an atom lower than without spin, but that state isn't used.", "method": "Plane-wave PAW DFT in our DFT code. rev-vdW-DF2 made the structures and vibrations, from starts that learned potentials proposed, and r²SCAN+rVV10, optB88-vdW and RPBE are single points on those structures. optB88-vdW is close kin to rev-vdW-DF2, so their agreement shows little, and RPBE has no dispersion, so it binds large fragments too weakly. A star marks what is adsorbed. Each fragment is alone in its cell on a clean face, where a film that grows is crowded and rough. Energies are electronic, with no zero-point energy unless they say so. The slab is Ti54Si36, with its lowest 48 atoms held, in a cell of 1.44 nm² by 27.5 Å, with a dipole correction. Its k-mesh is 2×2 shifted for structures and 2×2 shifted for energies, which are extrapolated from a Gaussian smearing of 0.2 eV. Each energy had a search for lower electronic states. rev-vdW-DF2's also tested for a magnet, and the other methods have spin only where it found one. Wavenumbers are with the slab held still, so by the reduced mass the stretch of a bond to one of its atoms is too low, by up to about half where that atom is much the lighter. Reactants and products are each at their lowest found, and apart, from runs that aren't among those timed here. For a metal complex that any cycle doses, a whole silane, H2, O2, O3 and N2O, that is only among the forms in which it lands from the gas. Free molecules and solids were relaxed in rev-vdW-DF2 too, in cells and meshes of their own, and each method has one cutoff for them and the slab. Atoms count as bonded within 1.22 times the sum of their covalent radii plus 0.1 Å, and hollows of different stacking aren't told apart.", "search": "The learned potential PET-MAD began 18 scans and 40 guesses with the bonds half made, and refined the lowest, which it also tried at 24 other places. Another learned potential climbed from 32 copies of the lowest tops. DFT tried 3 of the lowest paths, and a lower one may exist. Moves between sites and conformers are taken to be faster than the step. One calculator jumped between all these structures, which is the likely cause of any warning on its trajectory's energy.", "known_errors": ["Against 15 barriers of small molecules on Ru, Rh, Ir and NiAl, derived from measurements (three are those of functionals that match molecular beams, one of them RPBE), the mean absolute error was 0.41 eV (46% of the mean size) in rev-vdW-DF2, 0.50 (55%) in r²SCAN+rVV10, 0.35 (39%) in optB88-vdW and 0.16 (18%) in RPBE. On average rev-vdW-DF2 put the 7 from the gas 0.56 eV (77%) too low, the 5 splittings on the surface 0.29 eV (31%) too low and the 3 recombinations 0.28 eV (22%) too high. In rev-vdW-DF2, 29 differences between them of over 0.2 eV (0.87 on average) were 58% off, and 86% had the right sign. So rev-vdW-DF2 missed our pass mark (0.2 eV and 25%, with differences under 50% off and 85% right in sign). RPBE met it. Trends between faces are barely tested. No measured case had a halogen, a precursor or a large ligand, or was on Mo or a silicide.", "In all 26 whole reactions that were checked against tabulated enthalpies (of metal halides, carbonyls and RuO₄), all four methods put the way from the gaseous precursor to the film too far uphill, by a mean 1.6 to 1.9 eV a molecule (47% to 57% of the mean size). Their spread doesn't show this error, and how it's shared among the steps is unknown.", "A random 162 steps were searched again on PET-MAD alone, about three times as hard and from another seed. In rev-vdW-DF2 its top was over 0.1 eV lower (about 14% of a typical barrier) in 24, and that much higher in 11. Only 10 of the lower ones were converged saddles that lead to the products, and those were at most 0.5 eV lower.", "As a test of the program alone, VASP made r²SCAN+rVV10 single points on the same structures for 1099 steps of smaller fragments without spin. Its barriers differed from our DFT code's by a mean 0.004 eV (0.6% of their mean size), and by at most 0.03."], "outcome": "The top is a saddle that was converged on DFT's forces, with a negative curvature along its mode. DFT relaxations from its two sides gave the structures before and after it. Those could stop at 0.05 eV/Å, so either may be a shelf and no true minimum.", "top_above_the_reactants_eV": {"rev-vdW-DF2": 0.66, "r²SCAN+rVV10": 0.78, "optB88-vdW": 0.78, "RPBE": 0.97, "range": "0.31 eV, 39% of their mean size (0.12 eV without RPBE)"}, "top_above_the_free_molecule_eV": {"rev-vdW-DF2": -2.63, "r²SCAN+rVV10": -2.81, "optB88-vdW": -2.6, "RPBE": 0.46, "range": "3.27 eV, 154% of their mean size (0.21 eV without RPBE)", "signs": "differ, but only by RPBE's"}, "reaction_energy_eV": {"rev-vdW-DF2": -1.27, "r²SCAN+rVV10": -1.26, "optB88-vdW": -1.11, "RPBE": -0.99, "range": "0.28 eV, 24% of their mean size (0.16 eV without RPBE)", "signs": "agree"}, "rates": {"about": "By transition-state theory, at kT/h over the highest in free energy of the top and the two sides, with no tunnelling, diffusion or count of equivalent paths. Where two fragments meet, a constant is per site, and is to be multiplied by both coverages. The adsorbate's atoms vibrate harmonically on a rigid slab, with imaginary modes and those under 50 cm⁻¹ raised to that, which understates the entropy of what is loosely bound.", "°C": [200, 300, 400], "forward": {"rev-vdW-DF2_zero_point_change_to_the_top_eV": -0.12, "rev-vdW-DF2_prefactor_over_the_top_at_300_°C_per_s": "5.3e+11", "log10_rate_constant_per_s": {"rev-vdW-DF2": [6.0, 7.0, 7.7], "r²SCAN+rVV10": [4.7, 5.9, 6.8], "optB88-vdW": [4.7, 5.9, 6.7], "RPBE": [2.7, 4.2, 5.3], "range": [3.3, 2.8, 2.4], "range_without_RPBE": [1.3, 1.1, 1.0]}}, "backward": {"rev-vdW-DF2_zero_point_change_to_the_top_eV": -0.05, "rev-vdW-DF2_prefactor_over_the_top_at_300_°C_per_s": "2.2e+12", "log10_rate_constant_per_s": {"rev-vdW-DF2": [-7.6, -4.2, -1.7], "r²SCAN+rVV10": [-8.8, -5.2, -2.6], "optB88-vdW": [-7.2, -3.8, -1.5], "RPBE": [-8.0, -4.4, -2.0], "range": [1.6, 1.4, 1.1], "range_without_RPBE": [1.6, 1.4, 1.1]}}, "from_the_gas": {"about": "Of an ideal gas that is trapped at every collision, and then either leaves or takes this step, on 15 sites a nm².", "collisions_per_site_and_s_at_10_Pa": [5400.0, 4900.0, 4500.0], "log10_chance_per_collision": {"rev-vdW-DF2": [0.0, 0.0, 0.0], "r²SCAN+rVV10": [0.0, 0.0, 0.0], "optB88-vdW": [0.0, 0.0, 0.0], "RPBE": [-16.2, -15.3, -14.7], "range": [16.2, 15.3, 14.7], "range_without_RPBE": [0.0, 0.0, 0.0]}}}, "in_rev-vdW-DF2": {"apart": {"Ti(N(CH3)2)4*": "Ti to 3 Ti; N to 1 Ti (×3)", "Ti(N(CH3)2)3*": "Ti to 3 Si and 4 Ti; N to 1 Ti (×3)", "N(CH3)2*": "C to 1 Ti (×2); H to 1 Ti (×2); N to 3 Ti"}, "along_the_path": {"before": {"eV_against_the_top_on_the_structures_mesh": -0.12, "parting_Ti1–N33_Å": 2.24, "bonded": "Ti to 3 Si and 4 Ti; N to 1 Ti (×3); C to 1 Ti (×2); H to 1 Ti (×2)"}, "top": {"eV_against_the_top_on_the_structures_mesh": 0.0, "parting_Ti1–N33_Å": 2.8, "bonded": "Ti to 3 Si and 3 Ti; N to 1 Ti (×3); C to 1 Ti (×2); H to 1 Ti (×2)"}, "after": {"eV_against_the_top_on_the_structures_mesh": -0.3, "parting_Ti1–N33_Å": 4.03, "bonded": "Ti to 3 Si and 3 Ti; N to 1 Ti (×3); C to 1 Ti (×2); H to 1 Ti"}}, "at_the_top": {"bonds_to_the_slab_Å": {"Ti1–Si(s)": [2.98, 3.01, 3.04], "Ti1–Ti(s)": [3.04, 3.22, 3.24], "N15–Ti(s)": [2.12], "N24–Ti(s)": [2.11], "C25–Ti(s)": [2.49], "H27–Ti(s)": [2.05], "N33–Ti(s)": [2.0], "C34–Ti(s)": [2.44], "H37–Ti(s)": [2.04]}, "own_bonds_Å": {"Ti1–N6": 1.97, "C2–N6": 1.46, "N6–C7": 1.45, "Ti1–N15": 2.24, "C11–N15": 1.49, "N15–C16": 1.48, "Ti1–N24": 2.2, "C20–N24": 1.48, "N24–C25": 1.45, "C25–H27": 1.18, "C29–N33": 1.46, "N33–C34": 1.43, "C34–H37": 1.21}, "bader_charge_e": -0.62, "bader_charges_e": {"Ti1": 1.7, "C2": 0.34, "N6": -1.07, "C7": 0.35, "C11": 0.28, "N15": -1.15, "C16": 0.29, "C20": 0.3, "N24": -1.14, "C25": 0.27, "C29": 0.34, "N33": -1.12, "C34": 0.29}, "work_function_eV": {"clean": 4.54, "with_it": 3.39}, "d_band_centre_of_the_bonded_atoms_when_clean_eV": 1.02, "moment_of_the_cell_μB": {"clean": 1.9, "with_it": 2.37}, "largest_move_of_a_slab_atom_Å": 0.31, "wavenumbers_cm-1": "89i 66 76 81 91 105 118 139 149 163 168 170 189 194 205 211 223 234 244 250 263 273 285 290 303 307 340 343 366 380 389 403 427 441 456 494 518 524 537 855 866 879 930 992 1012 1020 1030 1053 1057 1069 1070 1076 1088 1099 1106 1110 1114 1121 1139 1148 1158 1179 1215 1282 1304 1366 1377 1381 1388 1394 1401 1404 1408 1410 1413 1418 1420 1422 1424 1427 1433 1439 1444 1454 1458 1464 1496 1859 2109 2846 2859 2861 2868 2878 2886 2889 2901 2907 2909 2931 2937 2944 2952 2967 2999 3003 3006 3007 3020 3044 3100", "structure_Å": "Ti1 0.00 0.00 1.82; C2 -1.01 -1.09 4.33; H3 -1.80 -1.29 3.60; H4 -0.70 -2.06 4.77; H5 -1.47 -0.51 5.16; N6 0.11 -0.38 3.76; C7 1.05 -0.11 4.83; H8 1.95 0.41 4.50; H9 1.37 -1.06 5.32; H10 0.58 0.50 5.63; C11 -2.98 0.78 2.80; H12 -3.29 -0.17 2.34; H13 -3.82 1.48 2.69; H14 -2.80 0.64 3.88; N15 -1.78 1.33 2.13; C16 -1.41 2.52 2.93; H17 -0.59 3.07 2.46; H18 -2.28 3.21 3.00; H19 -1.12 2.23 3.95; C20 1.98 2.30 2.77; H21 3.02 2.64 2.89; H22 1.48 3.06 2.15; H23 1.50 2.27 3.76; N24 1.95 0.99 2.09; C25 3.10 0.17 2.43; H26 2.85 -0.85 2.77; H27 3.81 0.00 1.51; H28 3.77 0.66 3.15; C29 0.88 -3.30 2.79; H30 0.80 -3.01 3.86; H31 1.82 -2.92 2.39; H32 0.92 -4.41 2.73; N33 -0.23 -2.79 2.00; C34 -1.47 -3.49 2.17; H35 -2.29 -2.93 2.64; H36 -1.35 -4.48 2.66; H37 -1.96 -3.78 1.11; Ti(s) 0.00 -0.09 -1.22; Ti(s) -2.10 1.70 0.07; Ti(s) 2.60 0.86 0.09; Si(s) -2.13 -0.92 -0.10; Si(s) 0.36 2.19 -0.16; Si(s) 1.77 -1.53 -0.11; Ti(s) -0.49 -2.89 0.01"}}, "doubts": ["Some of these results are doubtful; see the notes after them."], "notes_on_the_results": {"doubts": ["Ti(N(CH3)2)4* has no spin in r²SCAN+rVV10, which would make the slab a stronger magnet. Its energy includes rev-vdW-DF2's change with spin less the clean slab's, of 0.00 eV.", "Ti(N(CH3)2)3* has no spin in r²SCAN+rVV10, which would make the slab a stronger magnet. Its energy includes rev-vdW-DF2's change with spin less the clean slab's, of -0.04 eV.", "Ti(N(CH3)2)3* had the program's warning on its electronic state: unconfirmed state.", "N(CH3)2* has no spin in r²SCAN+rVV10, which would make the slab a stronger magnet. Its energy includes rev-vdW-DF2's change with spin less the clean slab's, of -0.04 eV.", "N(CH3)2* had the program's warning on its electronic state: unconfirmed state.", "The top has no spin in r²SCAN+rVV10, which would make the slab a stronger magnet. Its energy includes rev-vdW-DF2's change with spin less the clean slab's, of -0.02 eV.", "The top had the program's warning on its electronic state: unconfirmed state."]}, "run_times": ["a search for a fragment's poses with the learned potential PET-MAD (127 atoms): 2,457 s on 16 vCPUs (AMD EPYC).", "a search for a step's saddles with the learned potential PET-MAD (127 atoms): 2,688 s on 16 vCPUs (AMD EPYC).", "rev-vdW-DF2 search for a saddle and its ends in our DFT code, with the learned potential PET-MAD choosing the steps (127 atoms): 3,492 s on 16 vCPUs (AMD EPYC).", "rev-vdW-DF2 relaxation of a slab in our DFT code (90 atoms): 550 s on 16 vCPUs (Intel Xeon).", "rev-vdW-DF2 single point on a slab in our DFT code, with a search for lower electronic states, 5 runs (90 to 127 atoms): 37 to 4,251 s each on 16 vCPUs (AMD EPYC, Intel Xeon).", "r²SCAN+rVV10 single point on a slab in our DFT code, with a search for lower electronic states, 2 runs (90 to 127 atoms): 142 to 180 s each on 16 vCPUs (AMD EPYC, Intel Xeon).", "optB88-vdW single point on a slab in our DFT code, with a search for lower electronic states, 2 runs (90 to 127 atoms): 834 to 1,879 s each on 16 vCPUs (AMD EPYC).", "RPBE single point on a slab in our DFT code, with a search for lower electronic states, 2 runs (90 to 127 atoms): 937 to 1,493 s each on 16 vCPUs (AMD EPYC).", "searches for saddles and their ends with a learned potential, and not DFT (127 atoms): 16 s on one shared H100.", "rev-vdW-DF2 force constants of an adsorbate by finite differences in our DFT code, 7 runs (127 atoms): 1,095 to 2,284 s each on 16 vCPUs (AMD EPYC, Intel Xeon)."]}